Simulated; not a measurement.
{"formula": "C20H16N2O2", "space_group": "P-1", "property": "relaxed structure and formation energy", "method": {"name": "r²SCAN+rVV10", "program": "dft", "known_error": "On molecular and organic crystals with hydrogen in our tests, none with a Hubbard U, it put 14 formation energies 0.1 eV per atom below their measured enthalpies, and made volumes 5% too small, on average. Its competing phases and elements may have used any of our builds. Put on one zero, their energies agreed within 0.13 meV per atom in nine of ten, but about one magnetic run in fifty ended in another state."}, "notes": ["The hull is built from a list of measured and predicted phases of these elements, in the same method. Most of those were relaxed by a learned potential and then loosely by DFT, which in a few left the potential's cell as it was.", "The formation energy leaves out zero-point energy, which matters with so much hydrogen.", "The cohesive energy is relative to free atoms, and not to free molecules.", "An organic compound can lie far above the hull and still keep, since its bonds change only over high barriers.", "The groups are judged by their atoms' distances, and leave out bonds to metals.", "A label such as C1 counts that element's sites, in the structure's order.", "The formation energy is relative to graphite, H₂ molecules, O₂ molecules and N₂ molecules.", "Our list of phases has no other structure of this formula, so none was compared.", "In a crystal of molecules, the gap in r²SCAN+rVV10 was typically 35 to 45% narrower than by G₀W₀ in our tests."], "structure": {"cell": {"a": 4.527, "b": 9.253, "c": 9.782, "alpha": 68, "beta": 77.09, "gamma": 85.23}, "sites": [["C", "2i", 0.0271, 0.2313, 0.2435], ["C", "2i", 0.0671, 0.2518, 0.3732], ["C", "2i", 0.0835, 0.6274, 0.5866], ["C", "2i", 0.1143, 0.8189, 0.995], ["C", "2i", 0.167, 0.6696, 0.8417], ["C", "2i", 0.2291, 0.8319, 0.1169], ["C", "2i", 0.2593, 0.1513, 0.4703], ["C", "2i", 0.2668, 0.5252, 0.6768], ["C", "2i", 0.31, 0.8583, 0.2145], ["C", "2i", 0.3099, 0.5455, 0.8041], ["H", "2i", 0.0552, 0.6151, 0.4844], ["H", "2i", 0.1343, 0.1885, 0.9744], ["H", "2i", 0.1441, 0.1365, 0.215], ["H", "2i", 0.1764, 0.924, 0.8937], ["H", "2i", 0.2665, 0.176, 0.5704], ["H", "2i", 0.3817, 0.4302, 0.6468], ["H", "2i", 0.3729, 0.8877, 0.3004], ["H", "2i", 0.4587, 0.47, 0.8737], ["O", "2i", 0.2382, 0.6853, 0.9636], ["N", "2i", 0.4169, 0.0381, 0.445]], "relaxed_in": "r²SCAN+rVV10", "before_relaxation": {"source": "a measured one from the Crystallography Open Database", "space_group": "P-1", "cell": {"a": 4.57, "b": 9.495, "c": 9.892, "alpha": 67.99, "beta": 77.49, "gamma": 84.13}, "sites": [["C", "2i", 0.0252, 0.2289, 0.2454], ["C", "2i", 0.0677, 0.2511, 0.3721], ["C", "2i", 0.0787, 0.6292, 0.5907], ["C", "2i", 0.1123, 0.8194, 0.9933], ["C", "2i", 0.1678, 0.673, 0.8405], ["C", "2i", 0.2273, 0.8293, 0.1164], ["C", "2i", 0.2639, 0.1505, 0.469], ["C", "2i", 0.2648, 0.5293, 0.6806], ["C", "2i", 0.3074, 0.8522, 0.2127], ["C", "2i", 0.31, 0.5506, 0.8052], ["H", "2i", 0.0525, 0.6156, 0.5058], ["H", "2i", 0.1044, 0.187, 0.9808], ["H", "2i", 0.1248, 0.1497, 0.2192], ["H", "2i", 0.1637, 0.91, 0.9056], ["H", "2i", 0.2803, 0.1693, 0.5528], ["H", "2i", 0.3591, 0.4479, 0.6565], ["H", "2i", 0.37, 0.8701, 0.2881], ["H", "2i", 0.4342, 0.4838, 0.8651], ["O", "2i", 0.2384, 0.6886, 0.9625], ["N", "2i", 0.4141, 0.0381, 0.4446]]}}, "values": {"formation_energy_eV_per_atom": 0.076, "energy_above_hull_meV_per_atom": 360, "cohesive_energy_eV_per_atom": 5.1, "band_gap_eV": 2.29, "gap_is_direct": false, "least_direct_gap_eV": 2.5, "density_g_per_cm3": 1.42, "volume_Å3_per_atom": 9.26, "magnetic_order": "none", "covalent_groups_of_non_metals_per_formula_unit": {"C20H16N2O2": 1}, "dimensions_of_bonding": 0, "is_polar": false, "nearest_neighbours_Å": {"C–H": 1.07, "C–C": 1.2, "C–N": 1.29, "C–O": 1.36}, "neighbours": {"C1, C3, C8 and C10": "1 H at 1.08 to 1.09 Å and 2 C at 1.38 to 1.40 Å (C–C–C 119 to 120°)", "C2": "3 C (2 at 1.40 and 1 at 1.45 Å)", "C4": "2 H at 1.10 Å (108° apart), 1 O at 1.42 Å and 1 C at 1.45 Å (O–C–C 111°)", "C5": "1 O at 1.36 Å and 2 C at 1.39 and 1.40 Å", "C6": "2 C at 1.20 and 1.45 Å (173° apart)", "C7": "1 H at 1.09 Å, 1 N at 1.29 Å and 1 C at 1.45 Å (N–C–C 124°)", "C9": "1 H at 1.07 Å and 1 C at 1.20 Å", "H1, H2, H3, H4, H5, H6, H7 and H8": "1 C at 1.07 to 1.10 Å", "O": "2 C at 1.36 and 1.42 Å (115° apart)", "N": "1 C at 1.29 Å and 1 N at 1.39 Å (C–N–N 112°)"}, "lowest_mixture_of_other_formulas": [{"formula": "C", "share_of_atoms": 0.463}, {"formula": "NH3·H2O", "space_group": "Pbca", "share_of_atoms": 0.35, "formation_energy_eV_per_atom": -0.675}, {"formula": "CH4", "space_group": "I-43m", "share_of_atoms": 0.188, "formation_energy_eV_per_atom": -0.258, "structure_is_from": "the Materials Project"}], "energy_above_that_mixture_meV_per_atom": 360}, "measured": ["Measured at 100 K: a = 4.570 Å, b = 9.495 Å, c = 9.892 Å, α = 67.99°, β = 77.49° and γ = 84.13° (Al-Mehana et al., Acta Crystallographica E, 2012; COD 2235620). The relaxed volume is 4.7% smaller. In the measured cell, the relaxed fractional coordinates put every atom but H within 0.07 Å of its measured place, and every H within 0.25 Å. A measured place of H is often rough, above all where it was found with X-rays, which hardly see H and put it too near the atom that it is bonded to.", "Measured: volume 9.71 Å³/atom (100 K, diffraction)."], "notes_on_the_results": {"notes": ["DFT reaches this structure both by itself and after a learned potential has taken the relaxation's first steps. No distortion of lower symmetry was looked for, except any that an order of spins or orbitals brings, so the crystal may be unstable against one.", "The strongest bonds, judged by their lengths, form separate C₂₀H₁₆O₂N₂ groups, and the shortest contact between those is H–H at 2.12 Å. Between atoms other than H it is C–N at 3.23 Å.", "No moments survive from a start with parallel spins.", "The band gap is indirect, from the zone-boundary point k = (0.5, −0.5, 0) to Γ. The least direct gap lies at the zone-boundary point k = (0.5, −0.5, 0). Here k is in the reciprocal axes of the conventional cell."]}, "run_times": {"relaxation_and_ground_state": ["The learned potential PET-MAD, first guess at the structure, which DFT may not use (40 atoms): 20 s on 4 vCPUs (Intel Xeon).", "r²SCAN+rVV10 single point, 2 runs (40 atoms, spin-polarised): 9 s (24 k-points) and 11 s (30 k-points) on 16 vCPUs (AMD EPYC).", "r²SCAN+rVV10 relaxation, 4 runs (40 atoms): from 8 s (30 k-points, 2 steps) to 21 s (24 k-points, 16 steps) on 16 vCPUs (AMD EPYC), summing to 62 s.", "r²SCAN+rVV10 single point with band energies, 2 runs (40 atoms, 30 k-points): 8 s (bands at 30 k-points) and 19 s (bands at 108 k-points) on 16 vCPUs (AMD EPYC).", "Together these used 30 vCPU-minutes."]}}